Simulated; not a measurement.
{"formula": "Yb2Cd(BO3)2", "space_group": "C2/m", "property": "plasma frequency and Fermi velocity", "method": {"name": "r²SCAN", "program": "The DFT code and BoltzTraP2 26.3.1", "known_error": "In our tests on 28 metals, its plasma frequencies missed the measured ones by 13% in the median and were mostly too high, most of all in the magnets Fe and FeSn, at 1.7 and 2.6 times the measured."}, "notes": ["BoltzTraP2 interpolated the bands from 1288 irreducible k-points. The sums over the Fermi surface are at 300 K, without spin–orbit coupling. The plasma frequency is Drude's, unscreened. All electrons are taken to have one mean free path λ, which isn't calculated. Correlations that make electrons heavier are left out.", "The remaining notes are on the crystal's structure and ground state.", "r²SCAN binds trivalent Yb too weakly, by about 0.6 eV for each Yb atom beyond its usual error, and divalent YbCl₂ by 0.4, in our tests against measurement."], "caution": "Some of these results are doubtful; see the notes after them.", "values": {"plasma_frequency_eV": 1.03, "rms_fermi_velocity_1e5_m_per_s": 1.17, "resistivity_times_mean_free_path_1e-16_ohm_m2": 132, "lowest_plasma_frequency_eV": 0.9, "highest_plasma_frequency_eV": 1.18, "resistivity_times_mean_free_path_along_best_axis_1e-16_ohm_m2": 115, "resistivity_times_mean_free_path_along_worst_axis_1e-16_ohm_m2": 154}, "structure": {"cell": {"a": 9.01, "b": 5.136, "c": 6.191, "beta": 118.35}, "sites": [["Yb", "4i", 0.2054, 0, 0.6864], ["Cd", "2a", 0, 0, 0], ["B", "4i", 0.4632, 0, 0.2553], ["O", "4i", 0.2918, 0, 0.1299], ["O", "8j", 0.0564, 0.2702, 0.3195]], "relaxed_in": "r²SCAN", "starting_structure": "a calculated one from the Open Quantum Materials Database"}, "ground_state": {"method": "r²SCAN", "program": "dft", "energy_above_hull_meV_per_atom": 240, "magnetic_order": "none"}, "notes_on_the_results": {"notes": ["The plasma frequency is 1.18 eV at 2° from c, 0.99 along b and 0.90 at 2° from the normal to the bc plane, with a root mean square of 1.03. On their own k-mesh, these sums have 0.34 states per eV and atom at the Fermi level.", "The resistivity times λ is 115 × 10⁻¹⁶ Ω m² at 14° from c, 132 along b and 154 at 14° from the normal to the bc plane, with a harmonic mean of 132.", "r²SCAN puts ytterbium's filled 4f states too high, so the real crystal may be a semiconductor, with no Fermi surface.", "The remaining notes are on the crystal's structure and ground state.", "r²SCAN puts ytterbium's filled 4f states too high, which often closes a gap. In that functional the crystal's electrons nearly fill whole bands, so the real one may well be a semiconductor.", "Spin–orbit coupling takes the ground state's density of states at the Fermi level from 0.38 to 0.23 per eV per atom."]}, "run_times": {"this_property": ["r²SCAN single point with band energies, 5 runs (11 atoms, 384 k-points): from 8 s (bands at 466 k-points) to 29 s (bands at 1,288 k-points) on 16 vCPUs, summing to 99 s.", "BoltzTraP2, band interpolation and Boltzmann transport, 3 runs (11 atoms, 15 bands): from 12 s (160 irreducible k-points) to 22 s (1,288 irreducible k-points) on 4 vCPUs (Intel Xeon), summing to 46 s.", "Together these used 29 vCPU-minutes."]}}